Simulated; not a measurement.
{"formula": "Sr2Cu3", "space_group": "Cmcm", "property": "surface energy and work function", "of": {"face": "(0 1 0)", "termination": "Sr, with Cu at 1.05 Å beneath it as cut"}, "method": {"name": "r²SCAN on a slab", "program": "dft", "known_error": "In our r²SCAN tests, work functions were 0.2 eV too low on average and up to 0.7 (37 faces of 16 crystals), and five elements' mean surface energies within 21% of measurement; compounds' are untested."}, "notes": ["The surface stress is rough: in our test on one face of a metal, it went from 0.8 to 1.9 N/m with the mesh and the thickness.", "The cut breaks 10.9 Sr–Cu (3.85 Å) bonds per nm², for the two new faces together.", "The slab is bare and stoichiometric. A learned potential (PET-OMat) chose its cut and starting positions, from which r²SCAN relaxed it. A reconstruction may have been missed, and no other thickness was tried."], "caution": "Some of these results are doubtful; see the notes after them.", "structure": {"cell": {"a": 4.309, "b": 26.888, "c": 4.261}, "sites": [["Sr", "4c", 0, 0.0672, 0.25], ["Sr", "4c", 0, 0.8021, 0.25], ["Cu", "4c", 0, 0.3867, 0.25], ["Cu", "4c", 0, 0.4775, 0.25], ["Cu", "4c", 0, 0.6589, 0.25]], "relaxed_in": "r²SCAN", "starting_structure": "a calculated one from the Alexandria database", "slab": {"atoms": 10, "thickness_A": 13.4, "surface_cell": {"a": 4.31, "b": 4.26, "gamma": 90.0}}}, "values": {"surface_energy_J_per_m2": 0.35, "work_function_eV": 2.61, "tensile_surface_stress_averaged_over_directions_N_per_m": 0.6, "outer_atoms_move_out_from_slab_middle_A": {"Sr": 0.02}}, "ground_state": {"method": "r²SCAN", "program": "dft", "energy_above_hull_meV_per_atom": 41, "magnetic_order": "none"}, "notes_on_the_results": {"notes": ["The atoms of so soft a crystal can stay where the learned potential left them, with forces under the limit, so the outer atoms' moves are unsure."]}, "run_times": {"this_property": ["The learned potential PET-OMat, first guess at the structure, which DFT may not use (10 atoms): 10 s on 4 vCPUs (Intel Xeon).", "The learned potential PET-OMat, screening and relaxations of candidate slabs, 3 runs (at most 112 atoms): from 30 s (1 face) to 2.0 min (15 faces) on 16 vCPUs (Intel Xeon), summing to 3.1 min.", "r²SCAN relaxation in a fixed cell, 3 runs (cell with vacuum, 4 steps): from 7 s (10 atoms, 81 k-points) to 57 s (30 atoms, 27 k-points) on 16 vCPUs (Intel Xeon), summing to 1.7 min.", "r²SCAN single point (10 atoms, 169 k-points, cell with vacuum): 21 s on 4 vCPUs (Intel Xeon).", "r²SCAN single point, 5 runs: from 26 s (10 atoms, 845 k-points) to 73 s (30 atoms, 52 k-points, cell with vacuum) on 16 vCPUs (Intel Xeon), summing to 3.5 min.", "Together these used 2.3 vCPU-hours.", "These runs were for 3 cuts of its faces together."]}}